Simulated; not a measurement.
{"formula": "Mg2IrPt9", "space_group": "P4/mmm", "property": "magnetocrystalline anisotropy and orbital moments", "method": {"name": "r²SCAN with spin–orbit coupling, in the projected form, by second variation, summed by tetrahedra", "program": "dft", "known_error": "On 20 ferromagnetic metals in our tests, given their measured structures and orders, it had the measured easy direction for 16 and the anisotropy constant within a factor of two for 10, but another order can reverse its sign. r²SCAN has no unique form for spins that can tilt. On 60 random magnets with small cells, in the DFT code but with smearing, older PAW data and coarser k-meshes, the spin–orbit part in its multicollinear form, which we trust less, differed from the projected form's by a median of 21%, and had the other sign for 6. In the projected form, second variation came within 10% of self-consistent runs for 56 of the 58 of those that had both."}, "notes": ["With so heavy an element, second variation can be a third off a self-consistent result.", "The anisotropy is for 0 K, and includes the dipolar energy. We haven't tested the orbital moments against measurements.", "An element's sites are numbered as they come in the structure.", "The remaining notes are on the crystal's structure and ground state.", "The magnetic orders were compared without spin–orbit coupling, which is strong on Ir, and can change which is lowest.", "r²SCAN can give a metal moments that are too large, or that the real one lacks, and can choose the wrong order."], "caution": "The crystal's structure or ground state is in some doubt; see the notes after the results.", "structure": {"cell": {"a": 3.916, "c": 11.835}, "sites": [["Mg", "2g", 0, 0, 0.3358], ["Ir", "1a", 0, 0, 0], ["Pt", "1c", 0.5, 0.5, 0], ["Pt", "2e", 0, 0.5, 0.5], ["Pt", "2h", 0.5, 0.5, 0.334], ["Pt", "4i", 0, 0.5, 0.166]], "relaxed_in": "r²SCAN", "starting_structure": "a calculated one from the Alexandria database"}, "values": {"anisotropy_constant_MJ_per_m3": 3.79, "anisotropy_energy_meV_per_magnetic_atom": 4.3, "easy_axis": "c", "direction_is_clear_of_the_k_point_error": true, "spin_magnetisation_T": 0.1, "orbital_moments_μB": {"spins along c": {"Ir": 0.084, "Pt1": 0.046, "Pt2": 0.0, "Pt3": 0.007, "Pt4": 0.028}, "spins along a": {"Ir": 0.117, "Pt1": 0.049, "Pt2": 0.002, "Pt3": 0.008, "Pt4": 0.033}}}, "ground_state": {"method": "r²SCAN", "program": "dft", "energy_above_hull_meV_per_atom": 46, "magnetic_order": "ferromagnetic", "kind_of_order_is_decided_in_this_method": false}, "notes_on_the_results": {"notes": ["Spin–orbit coupling is added to the collinear state by second variation. In r²SCAN the spin moments within atomic spheres are Ir 0.74, Pt1 0.16, Pt3 0.03, Pt4 0.18 μB.", "The easy axis is c. Spins at right angles to it, along a, cost 4.30 meV per magnetic atom more, so K = 3.79 MJ/m³, to within about 0.34 from the k-points and how they are summed.", "In meV per magnetic atom, the energy along a less that along c is made of +3.53 from spin–orbit coupling in second variation with smearing, +0.78 from removing the smearing and +0.00 from the dipolar fields between the atoms (without a sample's shape). Half the change in each element's spin–orbit energy is Mg +0.00, Ir +2.20, Pt −0.75. That splits what two elements cause together equally between them, and would add up to the first part if second order were exact. Here the shares add up to +1.45, which is far from it, so they are at best a rough guide to which element causes the anisotropy.", "Orbital moments are means over a site's atoms, projected on orthogonalised (Löwdin) atomic orbitals, in second variation, and positive where parallel to the atom's spin.", "The anisotropy field 2|K|/M would be 91.3 T and the hardness 20.91, but no field, magnetic hardness or energy product is given as a value where μ₀M is under 0.2 T.", "The dipolar part is summed over the spin density of the run without spin–orbit coupling. It leaves out each atom's field on itself, taking an atom to be all the points that lie nearest to it.", "In its projected form, r²SCAN sees the spin density only along the direction that is being tested, so a tilt of the spins away from that direction has no exchange field.", "By the DFT code's own check, second variation's spin–orbit part may be off even in sign, through terms of higher order in the coupling or too coarse a k-mesh.", "The finest k-mesh has 5,400 points. The directions' energies are summed on it by tetrahedra, which have no smearing but converge more slowly with the k-mesh. The density, the spin and orbital moments and the elements' shares have a Gaussian smearing of 0.1 eV. The PAW data and the cutoff, of 627 eV, are the defaults of the DFT code.", "The remaining notes are on the crystal's structure and ground state.", "The magnetic order is undecided, since the lowest states are too close to rank with confidence."]}, "run_times": {"this_property": ["r²SCAN single point (12 atoms, 200 k-points, spin-polarised): 47 s on 4 vCPUs (Intel Xeon).", "NumPy and SciPy, dipolar sum over the spin density: 9 s on 4 vCPUs (Intel Xeon).", "r²SCAN single point with force-theorem magnetic anisotropy, continued from the converged state, 2 runs (12 atoms, 200 k-points, spin-polarised): 6.5 min (1,600-point k-mesh for the non-self-consistent bands) and 16 min (5,400-point k-mesh for the non-self-consistent bands) on 4 vCPUs (Intel Xeon).", "Together these used 95 vCPU-minutes."]}}